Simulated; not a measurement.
{"formula": "Mn3TeO8", "space_group": "C2/m", "property": "magnetic ground state among collinear orders", "method": {"name": "r²SCAN+U+rVV10 (U = 1.7 eV on Mn)", "program": "dft", "known_error": "On oxides and halides with a U in our tests, it told rightly whether a magnet has a net moment or is an antiferromagnet in 158 of 184, missed measured ordered moments by 0.3 μB on average, and gave an order to 10 of 11 that really have none. Its competing phases and elements may have used any of our builds. Put on one zero, their energies agreed within 0.13 meV per atom in nine of ten, but about one magnetic run in fifty ended in another state."}, "notes": ["The moments are spins alone, and a site's is that within a sphere whose radius is about 0.4 of its atom's shortest bond.", "A label such as Mn1 counts that element's sites, in the structure's order.", "The values with spin–orbit coupling rest on a further run, with no atom moved and the spins started along c. All the others leave it out.", "In our tests on oxides, the gap in r²SCAN with a U missed measured ones by 0.5 eV on average, and was about as often too wide as too narrow."], "caution": "Some of these results are doubtful; see the notes after them.", "structure": {"cell": {"a": 9.353, "b": 5.828, "c": 4.683, "beta": 95.03}, "sites": [["Mn", "2a", 0, 0, 0], ["Mn", "4f", 0.25, 0.25, 0.5], ["Te", "2b", 0, 0.5, 0], ["O", "4i", 0.1522, 0, 0.3024], ["O", "4i", 0.3485, 0, 0.6943], ["O", "8j", 0.0906, 0.2498, 0.8194]], "relaxed_in": "r²SCAN+U+rVV10 (U = 1.7 eV on Mn)", "starting_structure": "a calculated one from the Materials Project"}, "values": {"magnetic_order": "antiferromagnetic", "kind_of_order_is_decided_in_this_method": false, "net_moment_μB_per_formula_unit": 0.0, "site_moments_μB": {"Mn1": [2.68, -2.68], "Mn2": [3.32, -3.32, 3.28, -3.28], "O3": [0.04, -0.04, 0.0]}, "with_spin_orbit": {"sizes_of_spin_moments_μB": {"Mn": {"from": 2.67, "to": 3.32}}}, "without_it_on_the_same_k_points": {"sizes_of_spin_moments_μB": {"Mn": {"from": 2.68, "to": 3.32}}}, "list_of_orders": [{"order": "parallel spins", "energy_meV_per_magnetic_atom": 0}, {"order": "spins opposed in all of the Mn2–Mn2 pairs at 2.93 Å, half of the Mn1–Mn2 pairs at 3.49 Å, half at 3.72 Å, none of the Mn2–Mn2 pairs at 4.66 Å and none of the Mn1–Mn1 pairs at 4.66 Å", "energy_meV_per_magnetic_atom": 1.1}, {"order": "spins opposed in none of the Mn2–Mn2 pairs at 2.93 Å, all of the Mn1–Mn2 pairs at 3.49 Å, none at 3.72 Å, all of the Mn2–Mn2 pairs at 4.66 Å and all of the Mn1–Mn1 pairs at 4.66 Å", "energy_meV_per_magnetic_atom": 1.3}, {"order": "the ground state's order (spins opposed in all of the Mn2–Mn2 pairs at 2.93 Å, half of the Mn1–Mn2 pairs at 3.49 Å, half at 3.72 Å, half of the Mn2–Mn2 pairs at 4.66 Å and all of the Mn1–Mn1 pairs at 4.66 Å)", "energy_meV_per_magnetic_atom": 2.4}]}, "ground_state": {"method": "r²SCAN+U+rVV10", "program": "dft", "energy_above_hull_meV_per_atom": 1}, "notes_on_the_results": {"notes": ["By their coarse meshes of k-points, the list's energies can be several meV off.", "The crystal's relaxation moved far from the starting structure.", "The crystal's strongest bonds, judged by their lengths, formed layers before its relaxation, and now form a three-dimensional network.", "The magnetic order is undecided, since the lowest states are too close to rank with confidence. One of them has a net moment of 3.0 μB per formula unit, and the values are for another. Spins are opposed in all of the Mn2–Mn2 pairs at 2.91 Å and in half of the Mn1–Mn2 pairs at 3.48 Å.", "This is the lowest state found from 19 collinear starts. The list's distances and energies, per Mn, are from rougher runs with fewer k-points, on the structure relaxed from parallel spins. With the two compared states relaxed and with the full k-points, this state lies 4.2 meV per Mn below parallel spins. The gap depends on the order: in r²SCAN+U+rVV10 and on the same k-points, another state, with a net moment of 3.0 μB per formula unit, has a gap that is 0.10 eV narrower. The list leaves out further states, from +1.6 up. In the list, the state at 0 is a metal.", "In its magnetic order, a distortion strains the crystal by up to 0.3%, which is averaged out in the structure that is given.", "The electrons with a U may settle in several states, and this is the lowest that a search found in this cell."]}}